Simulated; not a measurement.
{"formula": "ErCuS2", "space_group": "Pnma", "property": "quasiparticle band gap", "method": {"name": "G₀W₀ from r²SCAN with our DFT code's correction for the incomplete basis, without phonons or spin–orbit coupling", "program": "Our DFT code, with the basis correction from", "known_error": "In our tests on 40 compounds of Cu, G₀W₀ from r²SCAN with the basis correction and the self-energy's diagonal alone missed 26 measured band gaps by 0.3 eV on average (by 14% in the median) and by 0.8 at worst, and was too wide in 6 and too narrow in 20. It lay from 0.19 eV below to 0.78 eV above the 14 measured optical gaps, which excitons can lower, and differed from them by 7% in the median. Spin–orbit coupling was included in those tests."}, "notes": ["Excitons absorb light below this gap: by some tens of meV in a covalent semiconductor, by up to several tenths of an eV in an oxide, and by 1 to 4 eV where molecular ions or separate groups, such as NO₂⁻ or VO₄³⁻, hold them.", "Coordinates of k are in the reciprocal axes of the conventional cell.", "The remaining notes are on the crystal's structure and ground state.", "Er is calculated as trivalent, with its 4f electrons held in the core, so their moment and levels are left out. Its PAW file is pslibrary's, regenerated with an added f projector that was set by agreement with VASP."], "values": {"band_gap_eV": 2.92, "gap_type": "indirect, but nearly direct", "valence_top_at": "Γ", "conduction_bottom_at": "near k = (0, 0, 0.26)", "least_direct_gap_eV": 2.94, "least_direct_gap_at": "Γ", "numerical_error_eV": 0.25, "quasiparticle_weight_at_valence_top": 0.72, "quasiparticle_weight_at_conduction_bottom": 0.79, "gap_between_the_same_states_in_r²SCAN_eV": 1.92, "gap_between_the_same_states_with_bare_exchange_eV": 10.6}, "structure": {"cell": {"a": 13.278, "b": 3.911, "c": 6.214}, "sites": [["Er", "4c", 0.1341, 0.25, 0.0003], ["Cu", "4c", 0.4556, 0.25, 0.1215], ["S", "4c", 0.2956, 0.25, 0.2595], ["S", "4c", 0.4603, 0.25, 0.744]], "relaxed_in": "r²SCAN", "starting_structure": "a measured one from the Crystallography Open Database"}, "ground_state": {"method": "r²SCAN", "program": "our DFT code", "energy_above_hull_meV_per_atom": 0, "band_gap_eV": 1.91, "magnetic_order_without_4f_moments": "none"}, "notes_on_the_results": {"notes": ["At their nearest, the two edges' k-points lie 0.26 Å⁻¹ apart.", "Other k-points, in another valley or along a flat band, lie so near an edge in energy that whether the gap is direct is too close to tell. Taken at face value, the conduction band is 0.02 eV higher at Γ than at a point near k = (0, 0, 0.26).", "On 18 k-points, with the screening and the empty bands cut off at 100 eV, G₀W₀'s gap is an unconverged 2.51 eV between the final edge states. Extrapolating the mesh, from 8 and 18 points, changes that by +0.02 eV. Our DFT code's own correction for the incomplete basis, taken from two further runs on that finer mesh, one without it and one with it and with the program's own choice of bands and screening cutoff, changes it by +0.40 eV. An edge lies between the mesh's points, where the correction is interpolated. The numerical error is about ±0.25 eV, mostly from the basis. The basis's share of that error isn't measured for this crystal, but is taken as 40% of the correction, and at least 0.25 eV.", "The compact d levels of Cu converge very slowly with the basis in GW, so where they form a band edge, the gap rests on our DFT code's correction for that basis, and may be off by a few tenths of an eV.", "The 4f electrons of Er are held in the core, so this is the gap between the other bands, and any 4f level inside it is missed.", "As is usual, this G₀W₀ takes only the self-energy's diagonal, and linearises the quasiparticle equation. The weights Z are from the runs without the basis correction.", "Our DFT code gives the quasiparticle levels and their correction for the basis, and our own scripts extrapolate them in k-points and interpolate them onto a denser mesh of k-points."]}, "run_times": {"this_property": ["Our DFT code, G₀W₀@r²SCAN quasiparticle energies with their ground state (16 atoms, 8 k-points, 817 bands, 100 eV screening cutoff): 36 s on 4 vCPUs (AMD EPYC).", "Our DFT code, G₀W₀@r²SCAN quasiparticle energies with their ground state (16 atoms, 18 k-points, 817 bands, 100 eV screening cutoff): 24 s on 16 vCPUs (AMD EPYC).", "Our DFT code, r²SCAN single point with band energies (16 atoms, 30 k-points, bands at 7 k-points): 12 s on 4 vCPUs (AMD EPYC).", "Our DFT code, G₀W₀@r²SCAN quasiparticle energies without the basis correction, with their ground state (16 atoms, 18 k-points, 817 bands, 100 eV screening cutoff): 1.7 min on 4 vCPUs (Intel Xeon).", "Our DFT code, G₀W₀@r²SCAN quasiparticle energies with the basis correction, with their ground state (16 atoms, 18 k-points, 503 bands, 100 eV screening cutoff): 76 s on 4 vCPUs (Intel Xeon).", "Together these used 21 vCPU-minutes."]}}